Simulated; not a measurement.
{"material": "amorphous Si₈₃Sr₁₇ oxynitride with 67% N", "nominal_atomic_percent": {"N": 38.74, "O": 19.08, "Si": 35.01, "Sr": 7.17}, "how_its_cells_were_made": "The learned potential PET-MAD-S 1.6 cooled 6 melts of about 98 atoms (starting temperature 3400 to 4300 K) at 75 to 94 K/ps, with its pressure corrected to DFT's, to 45% of their starting temperature, and then to 300 K in a few ps. VASP, in r²SCAN+rVV10 without spin, then relaxed each glass's atoms and volume at 0 K. Springs kept the hot anions from pairing. So fast a quench leaves more disorder than a real glass has, and the composition may really crystallise or unmix.", "cell": "Number 3 of 6. One cell's values scatter about the glass's.", "atoms_in_the_cell": {"N": 38, "O": 18, "Si": 34, "Sr": 7}, "structure": {"method": "A learned potential's quench, last relaxed in r²SCAN+rVV10 by our DFT code.", "cubic_cell_side_angstrom": 10.842, "positions_angstrom": {"N": [[10.51, 1.35, 0.7], [5.6, 6.43, 8.83], [1.15, 10.76, 2.62], [2.16, 2.12, 6.96], [8.62, 3.38, 1.59], [4.51, 2.43, 2.49], [3.3, 10.15, 7.41], [3.45, 6.97, 1.03], [1.42, 8.32, 8.86], [0.5, 8.02, 6.38], [0.53, 10.66, 7.69], [9.69, 9.96, 9.77], [3.41, 7.24, 7.27], [10.37, 4.97, 10.74], [2.82, 1.21, 0.62], [4.2, 8.72, 9.57], [9.23, 3.77, 4.34], [3.56, 4.71, 7.01], [9.66, 9.63, 1.91], [7.07, 10.18, 3.0], [1.05, 9.98, 0.0], [9.77, 6.95, 8.67], [7.33, 5.76, 4.21], [10.0, 9.83, 4.86], [9.32, 5.98, 2.32], [5.09, 4.65, 0.17], [7.34, 8.39, 9.05], [7.91, 5.64, 10.56], [7.35, 8.39, 5.03], [6.34, 3.95, 8.91], [8.22, 2.31, 9.84], [9.41, 1.21, 3.14], [8.81, 9.28, 7.28], [7.94, 0.72, 0.84], [5.16, 0.8, 4.67], [5.48, 6.2, 5.78], [5.42, 1.81, 10.61], [0.91, 8.1, 3.56]], "O": [[7.68, 0.16, 5.55], [7.85, 6.53, 6.92], [2.67, 4.64, 1.66], [4.87, 5.55, 2.93], [9.98, 6.3, 4.87], [9.03, 4.35, 8.32], [1.79, 6.01, 5.2], [4.7, 2.36, 8.03], [5.26, 3.68, 4.71], [7.08, 2.06, 3.66], [1.11, 5.77, 7.73], [0.89, 2.73, 2.77], [5.8, 8.15, 0.41], [1.53, 10.67, 5.5], [3.45, 9.57, 1.42], [3.26, 3.53, 9.38], [7.05, 0.07, 9.15], [7.77, 2.27, 7.19]], "Si": [[5.78, 7.98, 9.56], [5.69, 5.23, 4.33], [7.06, 6.85, 5.54], [8.43, 9.51, 5.58], [8.63, 2.75, 3.2], [9.35, 5.46, 9.49], [9.03, 5.37, 3.89], [7.82, 3.23, 8.45], [4.94, 3.22, 9.61], [5.38, 2.29, 3.86], [0.52, 9.76, 9.19], [4.73, 6.07, 7.35], [8.41, 7.65, 7.91], [3.09, 8.67, 8.22], [8.41, 10.82, 2.29], [9.03, 4.99, 1.01], [10.29, 10.44, 0.45], [0.29, 9.73, 6.19], [6.31, 5.26, 9.98], [2.18, 10.63, 1.11], [8.26, 9.84, 8.87], [7.0, 1.2, 10.37], [8.96, 2.11, 0.49], [2.09, 0.43, 7.02], [4.06, 5.43, 1.35], [6.72, 0.35, 4.24], [2.4, 5.93, 6.75], [0.17, 1.38, 2.43], [4.3, 1.73, 1.06], [4.09, 8.34, 0.45], [0.53, 7.13, 4.89], [0.44, 7.25, 7.94], [0.01, 9.51, 3.28], [3.29, 3.12, 7.71]], "Sr": [[5.62, 0.46, 7.16], [7.42, 7.74, 2.35], [0.96, 6.76, 1.25], [2.59, 3.82, 3.9], [1.41, 3.27, 0.13], [3.3, 9.71, 4.15], [9.85, 2.14, 6.11]]}}, "density": {"method": "The volume that VASP's r²SCAN+rVV10 gave after the learned potential's quench.", "known_error": "It was 4% from the measured density (root mean square) in 45 oxide glasses and dense films.", "g_per_cm3": 3.11}, "thermal_conductivity": {"method": "Calculated by the harmonic theory of Allen and Feldman, in r²SCAN+rVV10 without spin, by our plane-wave PAW DFT code. That relaxed the cell's atoms again at its volume, to 0.003 eV/Å, and found its force constants by perturbation theory, at 500 eV and Γ. They were interpolated to 4×4×4 wavevectors, with the long-ranged forces of the Born charges. A mode's diffusivity sums its couplings to the others by the heat flux, and we gave that sum's delta function a Gaussian's standard deviation of 1.6 meV, which is four spacings of the lower half of the modes. The modes have Bose–Einstein statistics, and the structure is frozen at every temperature. Anharmonicity, the long free paths of sound waves, any electrons' heat and a film's interfaces are left out.", "known_error": "It usually reads low, and it failed its check on films. For about 55 bulk oxide glasses at room temperature, it gave a median 0.8 of the measured value, and 0.65 to 1.1 for eight in ten. About a quarter of those were measured as diffusivities, which we multiplied by our own heat capacities. For 19 oxide and nitride films the median was 0.8 too, but that range was 0.5 to 1.6, and it predicted the changes between one laboratory's films no better than assuming none. In–Zn and In–Ga–Zn oxides read 0.45 to 0.75, and no oxide of Hf or Zr could be checked. Other temperatures are nearly unchecked, and the cold values can be much lower still, as Si₃N₄'s was at 100 K.", "at_300_k_w_per_m_k": 0.889, "along_x_y_and_z_at_300_k_w_per_m_k": [0.876, 0.938, 0.854], "by_temperature_w_per_m_k": {"100 K": 0.369, "150 K": 0.557, "200 K": 0.699, "250 K": 0.807, "300 K": 0.889, "400 K": 1.0, "500 K": 1.07, "600 K": 1.12}}, "dielectric_response": {"method": "Perturbation theory in r²SCAN+rVV10 by our DFT code, on a shifted 2×2×2 mesh, with the ions' part from the harmonic modes at Γ. One soft mode can dominate that part in a cell.", "known_error": "These weren't themselves checked against measurements. In 356 oxide cells both constants were a median 2% above those of a method in VASP, whose static constant erred by about 25% against measured oxides. That one was 1.6 to 1.8 times too high for five of nine films with much La or Zr, and only 0.4 to 0.6 of the four highest measured constants, those of Nb₂O₅, SrTa₂O₆, LaLuO₃ and a bismuth borate.", "electronic_dielectric_constant": 3.4, "static_dielectric_constant": 10.2, "mean_born_charges_e": {"N": -2.29, "O": -1.96, "Si": 3.08, "Sr": 2.54}}, "run_times": ["r²SCAN+rVV10 relaxation, perturbation theory with a field and Allen–Feldman sums in our DFT code (97 atoms): 334 s on 16 vCPUs (AMD EPYC)."]}